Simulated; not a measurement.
{"material": "amorphous Al₇₃Ti₂₇ oxide", "family": "amorphous high-κ oxides", "design": {"base": "Al", "second": "Ti", "second_percent": 27, "third": null, "third_percent": 0, "fourth": null, "fourth_percent": 0, "nitrogen": 0}, "nominal_atomic_percent": {"Al": 27.7, "O": 62.05, "Ti": 10.25}, "method": "One cell of this glass, which learned potentials quenched from the melt and DFT then relaxed. One cell's values scatter about the glass's. Springs kept the hot anions from pairing. So fast a quench leaves more disorder than a real glass has, and the composition may really crystallise or unmix. VASP then calculated the cells in r²SCAN+rVV10 at one k-point, without spin. A cell counts as relaxed if no force is over 0.15 eV/Å. A learned potential proposes how the ions follow a strain or a field, and directions in which it slides are pinned. That can leave one cell's modulus a fifth too high. The moduli are Voigt's averages, an upper bound. Neighbours are counted within 1.32 times the cation's usual distance to its three nearest anions, and their means are over the cations. The mean bond length averages each kind of bond's median. The formation energy is from the elements' crystals and molecules, whose runs had their own cutoff and k-meshes, with no correction. The electrons' responses are plain r²SCAN's. The spectrum is of independent electrons on a finer mesh, with the empty bands raised by HSE06's shift. Tauc's line is fitted where α is 30,000 to 200,000 per cm, and no gap is given where it ends well below the cells' lowest transitions. The index is at 633 nm, from ε∞ in a finite field, with that spectrum's dispersion.", "check_against_measurements": {"summary": "Against measurements on dense films and bulk glasses of oxides and oxynitrides, this method's mean error, and its root-mean-square error in a change, were: density 1% low and 5% (45 cases); Young's modulus 18% low and 21% (29 cases); index 1% high and 3% (34 cases); dielectric constant κ 3% low and 37% (76 cases); Tauc gap 13% low and 23% (31 cases, and 1 with no value). Over amorphous materials of all sorts, they were 1% high and 2% for 50 bond lengths, and 1% high and 13% for 53 coordination numbers. No formation energy or thermal conductivity was compared.", "properties": {"density": {"bar": "met", "least_change_taken_as_resolved": "12%"}, "Young's modulus": {"bar": "missed, with an error in a change of 21% (23% among films), against a bar of 11% and 64% for predicting no change", "least_change_taken_as_resolved": "26%"}, "refractive index": {"bar": "missed, with an error in a change of 4.1% among films, against a bar of 3.5% and 19% for predicting no change", "least_change_taken_as_resolved": "7%"}, "dielectric constant κ": {"bar": "missed, with an error in a change of 37% (45% among films), against a bar of 15% and 90% for predicting no change", "least_change_taken_as_resolved": "57%"}, "Tauc gap": {"bar": "missed, with an error in a change of 23%, against a bar of 9% and 39% for predicting no change", "least_change_taken_as_resolved": "26%"}, "mean bond length": {"bar": "missed, with an error in a change of 2.7% among films, against a bar of 2% and 22% for predicting no change", "least_change_taken_as_resolved": "4%"}, "mean coordination number": {"bar": "missed, with an error in a change of 13% (15% among films), against a bar of 10% and 69% for predicting no change", "least_change_taken_as_resolved": "17%"}}}, "atoms_in_the_cell": {"Al": 28, "O": 62, "Ti": 10}, "density_g_per_cm3": 3.364, "youngs_modulus_gpa": 144.654, "mean_coordination": 4.789, "mean_bond_length_angstrom": 1.845, "formation_energy_ev_per_atom": -3.221, "bulk_modulus_gpa": 118.243, "shear_modulus_gpa": 55.803, "failures": [], "structure_from_the_learned_potential": {"cubic_cell_side_angstrom": 10.315, "positions_angstrom": {"Al": [[10.194, 0.759, 9.0], [10.179, 3.536, 8.321], [2.346, 5.792, 4.197], [7.875, 4.745, 6.215], [9.777, 0.148, 5.93], [1.87, 8.407, 4.051], [4.637, 5.127, 6.712], [1.899, 4.791, 9.646], [0.606, 9.941, 1.625], [10.073, 6.638, 0.748], [8.092, 4.879, 2.861], [1.804, 4.101, 6.35], [9.559, 7.368, 4.657], [7.525, 7.772, 9.572], [6.65, 7.545, 3.289], [2.157, 1.302, 7.294], [3.427, 0.519, 3.173], [6.705, 7.442, 6.372], [4.86, 4.804, 2.805], [6.087, 10.248, 4.7], [4.089, 9.328, 6.11], [9.118, 6.709, 7.76], [2.089, 3.28, 3.118], [4.949, 0.592, 8.304], [4.025, 7.455, 1.804], [0.528, 2.569, 1.009], [1.729, 8.078, 9.988], [7.311, 2.439, 9.724]], "O": [[3.974, 1.601, 9.397], [2.57, 8.477, 5.682], [7.667, 2.919, 6.386], [4.922, 4.23, 4.492], [9.658, 1.35, 4.634], [3.129, 2.079, 3.886], [0.324, 2.998, 2.727], [5.136, 3.274, 1.891], [7.609, 9.079, 0.406], [5.904, 1.76, 4.338], [3.011, 4.769, 2.883], [9.459, 0.199, 2.311], [9.246, 5.745, 1.944], [7.66, 7.868, 7.825], [1.336, 4.207, 4.577], [6.521, 1.449, 8.504], [7.818, 10.309, 5.411], [1.929, 9.84, 2.894], [8.431, 6.695, 5.825], [8.977, 2.361, 9.224], [7.735, 3.193, 2.455], [4.289, 9.982, 4.453], [10.089, 9.08, 4.786], [5.3, 9.525, 9.465], [8.649, 4.496, 4.537], [2.747, 2.589, 6.318], [3.49, 4.134, 10.138], [4.365, 5.809, 8.386], [6.784, 1.344, 0.742], [6.295, 5.693, 6.399], [3.152, 7.317, 3.332], [1.355, 6.329, 10.278], [1.028, 1.967, 8.421], [5.961, 6.967, 9.787], [1.407, 4.626, 7.984], [5.028, 8.101, 7.093], [4.679, 5.877, 1.362], [0.527, 8.295, 1.081], [0.082, 3.254, 6.4], [0.87, 6.88, 4.167], [1.1, 0.121, 6.51], [4.985, 3.401, 6.902], [3.05, 5.444, 5.877], [8.93, 4.933, 7.698], [6.547, 5.779, 3.091], [9.054, 6.894, 9.628], [0.848, 9.41, 8.98], [4.49, 0.729, 1.76], [6.214, 8.287, 4.854], [2.66, 7.77, 8.396], [0.474, 3.875, 10.185], [6.869, 0.005, 2.972], [6.453, 3.977, 9.853], [5.617, 0.357, 6.52], [2.292, 2.402, 1.445], [0.211, 7.502, 7.058], [5.562, 8.322, 2.085], [9.051, 0.431, 7.549], [3.361, 8.191, 0.382], [3.4, 0.004, 7.476], [8.386, 7.967, 3.359], [0.415, 0.903, 0.418]], "Ti": [[3.905, 2.364, 0.64], [5.144, 5.155, 9.976], [9.953, 3.134, 4.629], [8.616, 9.885, 3.623], [4.483, 7.808, 8.849], [1.482, 8.689, 7.276], [4.533, 2.716, 5.31], [6.424, 2.035, 2.513], [6.102, 9.833, 0.918], [7.429, 1.276, 6.902]]}}, "structure_relaxed_by_dft": {"cubic_cell_side_angstrom": 10.319, "positions_angstrom": {"Al": [[10.198, 0.761, 9.007], [10.179, 3.54, 8.324], [2.344, 5.794, 4.197], [7.881, 4.746, 6.22], [9.78, 0.158, 5.929], [1.869, 8.409, 4.056], [4.633, 5.132, 6.727], [1.9, 4.793, 9.639], [0.615, 9.947, 1.624], [10.084, 6.643, 0.747], [8.098, 4.884, 2.864], [1.796, 4.103, 6.348], [9.556, 7.371, 4.655], [7.531, 7.775, 9.584], [6.655, 7.547, 3.291], [2.16, 1.307, 7.297], [3.431, 0.516, 3.177], [6.702, 7.443, 6.379], [4.854, 4.8, 2.799], [6.101, 10.253, 4.711], [4.095, 9.325, 6.109], [9.113, 6.709, 7.762], [2.083, 3.283, 3.113], [4.951, 0.586, 8.307], [4.03, 7.463, 1.808], [0.529, 2.574, 1.006], [1.739, 8.081, 9.988], [7.307, 2.438, 9.736]], "O": [[3.97, 1.594, 9.398], [2.569, 8.489, 5.684], [7.675, 2.916, 6.385], [4.928, 4.227, 4.484], [9.672, 1.35, 4.623], [3.127, 2.081, 3.877], [0.315, 3.01, 2.721], [5.139, 3.271, 1.891], [7.608, 9.087, 0.409], [5.904, 1.76, 4.342], [3.008, 4.772, 2.881], [9.473, 0.195, 2.315], [9.251, 5.749, 1.943], [7.656, 7.869, 7.834], [1.332, 4.21, 4.574], [6.506, 1.466, 8.506], [7.831, 0.015, 5.413], [1.933, 9.841, 2.901], [8.441, 6.697, 5.838], [8.97, 2.354, 9.222], [7.739, 3.197, 2.459], [4.302, 9.988, 4.456], [10.089, 9.083, 4.791], [5.307, 9.522, 9.458], [8.643, 4.498, 4.542], [2.744, 2.595, 6.317], [3.491, 4.133, 10.141], [4.36, 5.815, 8.399], [6.774, 1.343, 0.746], [6.294, 5.69, 6.408], [3.153, 7.32, 3.334], [1.361, 6.333, 10.275], [1.021, 1.968, 8.416], [5.973, 6.964, 9.789], [1.407, 4.63, 7.98], [5.023, 8.091, 7.088], [4.682, 5.884, 1.366], [0.535, 8.299, 1.081], [0.077, 3.26, 6.395], [0.868, 6.883, 4.178], [1.099, 0.127, 6.513], [4.979, 3.401, 6.905], [3.056, 5.438, 5.872], [8.931, 4.931, 7.706], [6.548, 5.781, 3.09], [9.065, 6.904, 9.63], [0.866, 9.423, 8.988], [4.484, 0.719, 1.758], [6.237, 8.295, 4.858], [2.666, 7.789, 8.391], [0.471, 3.877, 10.181], [6.872, 0.007, 2.977], [6.454, 3.975, 9.867], [5.641, 0.325, 6.533], [2.29, 2.413, 1.44], [0.204, 7.513, 7.082], [5.569, 8.323, 2.092], [9.062, 0.422, 7.555], [3.374, 8.184, 0.376], [3.409, 0.019, 7.461], [8.39, 7.969, 3.357], [0.415, 0.908, 0.419]], "Ti": [[3.908, 2.362, 0.638], [5.141, 5.154, 9.992], [9.953, 3.133, 4.626], [8.62, 9.888, 3.623], [4.489, 7.802, 8.853], [1.476, 8.699, 7.278], [4.527, 2.72, 5.309], [6.431, 2.037, 2.521], [6.094, 9.833, 0.92], [7.437, 1.276, 6.924]]}}, "run_times": ["melt and quench on the learned potential PET-MAD-S 1.6 (with VASP's single points, to correct its pressure), 6 runs (100 to 103 atoms): 5,813 to 6,898 s each on 4 vCPUs (AMD EPYC).", "r²SCAN+rVV10 relaxation in VASP, 6 runs (100 to 103 atoms): 342 to 729 s each on 16 vCPUs (AMD EPYC, Intel Xeon).", "r²SCAN response to a field in VASP, 4 runs (100 to 103 atoms): 576 to 1,327 s each on 16 vCPUs (AMD EPYC, Intel Xeon).", "r²SCAN+rVV10 force constants in VASP, 4 runs (100 to 103 atoms): 437 to 618 s each on 16 vCPUs (AMD EPYC, Intel Xeon).", "r²SCAN+rVV10 elastic constants in VASP, 6 runs (100 to 103 atoms): 636 to 1,525 s each on 16 vCPUs (AMD EPYC, Intel Xeon).", "HSE06 levels in VASP, 4 runs (100 to 103 atoms): 108 to 189 s each on 16 vCPUs (AMD EPYC, Intel Xeon).", "r²SCAN optical spectrum in VASP, 4 runs (100 to 103 atoms): 337 to 804 s each on 16 vCPUs (AMD EPYC)."]}